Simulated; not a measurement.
{"formula": "Be2Si2As3P", "space_group": "C2", "property": "point defect", "of": {"defect": "P vacancy"}, "method": {"name": "HSE06 supercell at one k-point, with the atoms held where r²SCAN left them after a search in PBEsol, and corrected for its size", "program": "VASP 6.6.1, with our DFT code for the band gap and the permittivities, and pydefect 0.10.1 for the correction", "known_error": "Seven anion vacancies' levels were 0.5 eV from measured ones on average."}, "notes": ["Charges from +3 to −1 were calculated, in a supercell of 48 atoms whose images lie 9.9 Å apart. There, at one mean-value k-point, away from Γ, VASP relaxed twelve defect structures with PBEsol, and then, with r²SCAN, the best at each charge that the defect held. A relaxation stops, often at its first step in the second functional, once it is predicted to gain under 4 meV more in the first or 8 meV in the second, and that gain is counted. One that runs out of steps may have up to 50 meV left. The size correction (after Kumagai and Oba) uses a static permittivity of 10.3 to 10.7 by axis.", "The remaining notes are on the crystal's structure and ground state.", "The gap in r²SCAN is typically 20 to 30% too narrow, by our tests."], "values": {"host_band_gap_eV": 1.6, "stable_charges": [1, 0, -1], "transition_levels": [{"charges": "+1/0", "above_valence_band_eV": 0.93, "below_conduction_band_eV": 0.67}, {"charges": "0/-1", "above_valence_band_eV": 1.43, "below_conduction_band_eV": 0.17}]}, "structure": {"cell": {"a": 11.766, "b": 5.283, "c": 5.275, "beta": 116.52}, "sites": [["Be", "4c", 0.1219, 0, 0.8638], ["Si", "4c", 0.1232, 0.5138, 0.379], ["As", "2a", 0, 0.2419, 0], ["As", "4c", 0.25, 0.2577, 0.7682], ["P", "2b", 0, 0.7697, 0.5]], "relaxed_in": "r²SCAN", "starting_structure": "a calculated one from the Open Quantum Materials Database"}, "ground_state": {"method": "r²SCAN", "program": "our DFT code", "energy_above_hull_meV_per_atom": 4, "magnetic_order": "none"}, "notes_on_the_results": {"notes": ["VASP then ran HSE06 on three of the defect's structures and on the perfect cell, with the atoms held. Those are the states that were stable in r²SCAN or might become so, and the hybrid hasn't tested any other charge. The valence-band top is the perfect cell's highest level, moved by r²SCAN's step from its k-point to the true top, and the gap of 1.6 eV is HSE06's by our DFT code.", "As the Fermi level rises through the gap, the defect's charge goes from +1 to 0, then −1. (+1/0) lies 0.93 eV above the valence-band top and 0.67 eV below the conduction-band bottom. (0/−1) lies 1.43 eV above the valence-band top and 0.17 eV below the conduction-band bottom.", "Counting from the valence-band top, the study from r²SCAN's energies, in the same gap, has (+1/0) at 0.95 eV; (0/−1) at 1.49 eV.", "At a charge of +1, its 2 nearest Be (at first 2.18 Å away) move about 0.35 Å outwards, and its 2 nearest Si (at first 2.27 Å away) move about 0.2 Å inwards. At a charge of 0, with one unpaired electron and 64% of the atoms' spin on two Si and two As, its 2 nearest Be (at first 2.18 Å away) move about 0.3 Å outwards, and its 2 nearest Si (at first 2.27 Å away) move about 0.2 Å inwards. At a charge of −1, its 2 nearest Be (at first 2.18 Å away) move by up to 0.3 Å outwards and 0.3 Å inwards, and its 2 nearest Si (at first 2.27 Å away) move about 0.3 Å inwards."]}, "run_times": {"this_property": ["Our DFT code, r²SCAN single point (8 atoms, 60 k-points): 9 s on 4 vCPUs (AMD EPYC).", "Our DFT code, HSE06 single point with band energies, 2 runs (8 atoms, 5×5×5 k-mesh, bands at 1 k-point): 63 to 67 s each on 16 vCPUs (AMD EPYC).", "Our DFT code, r²SCAN single point with band energies (8 atoms, 128 k-points, bands at 4 k-points): 13 s on 4 vCPUs (AMD EPYC).", "Our DFT code, r²SCAN DFPT Γ-point phonons, permittivity and Born charges with their ground state (8 atoms, 147 k-points, 9×9×9 k-mesh for the density and further k-points of its own for the field's response): 96 s on 16 vCPUs (AMD EPYC).", "pydefect, finite-size charge corrections, 13 runs: 2 to 3 s each on 4 vCPUs (AMD EPYC), summing to 32 s.", "Its runs, timed or not, include those on the perfect crystal, and the semilocal search for the defect's structures."]}}